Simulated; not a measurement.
{"material": "Cu on CdZnTe₂(001)", "family": "semiconductors under one contact", "design": {"semiconductor": "CdZnTe2", "face": "(001)", "contact": "Cu"}, "name": "Cu on CdZnTe₂(001)", "semiconductor": "CdZnTe2", "semiconductor_face": "(001)", "contact": "Cu", "contact_structure": "fcc", "contact_space_group": "Fm-3m", "spin": "none, so any magnetic order is left out", "terminating_element": null, "segregated_element": null, "method": "Periodic cells of alternating semiconductor and contact, each with two interfaces and its own orientation of the contact, which takes the strain. The learned potential PET-MAD chose each cell's endings and arrangement. Our DFT code then relaxed all but the semiconductor's middle in r²SCAN (PAW, 480 eV). A barrier joins r²SCAN's Fermi level to the bulk's HSE06 band edges through the electrostatic potential in that middle, with spin–orbit coupling in the valence edge. It and the interface energy are means of the cell's two interfaces. The interface energy is against the bulk semiconductor and the strained contact, whose strain energy is the learned potential's, at the chemical potentials given, which are in the middle of any range that is left free, and against the pure element for any added atoms. That with no reservoir has each cell at the potentials that favour it least, of those that the two crystals allow with the difference between the two mixed elements held as given. A relaxation has settled once its forces are under 0.12 eV/Å and the next step promises under 0.03 eV, or once they are under 0.35 eV/Å and two steps have gained under 0.03 eV.", "check_against_measurements": {"summary": "The calculated electron barriers were compared with 84 published values, for cleanly laid metals and a few silicides on 16 semiconductors, and their difference between two semiconductors under one contact was 0.42 eV off (root mean square), or 0.38 eV without two partly finished cases. Diamond, SiC, GaN and ZnO were then set aside, as their barriers had been 0.6 to 1.2 eV off in separate checks of changing the contact, and on the other eleven it was 0.30 eV off, against 0.58 eV for predicting none, with barriers that were 0.16 eV too low on average, and nearly 0.4 eV on ZnS, ZnTe and CdTe. The difference between two contacts on one III–V crystal was worse than predicting none, and so was that between two nitrides or other such compounds on Si or Ge. On Ge, counting a later comparison, six of the seven contacts that were calculated under 0.35 eV measure 0.49 to 0.60. The ordered alloys, InAs, GaSb, AlSb, AlP, BP, BAs, BeTe, CdSe, the polar faces of CdS, compound contacts on any of these but Si and Ge, hole barriers, interface energies and the effect of changing the face are unchecked.", "properties": {"electron barrier": {"bar": "missed, with an error in a change of 0.42 eV, against a bar of 0.40 and 1.50 for predicting no change, once two partly finished cases are counted", "least_change_taken_as_resolved": "0.45 eV"}}, "failed": {"a barrier's change between two contacts on one III–V crystal": "an error in a change of 0.22 eV, against a bar of 0.40 and 0.17 for predicting no change", "a barrier's change between two nitrides or other such compounds on Si or Ge": "an error in a change of 0.36 eV, against a bar of 0.40 and 0.26 for predicting no change"}}, "notes": ["every interface is clean and at 0 K; the search lets the outer 3 to 4 Å of each crystal mix, which for a reactive metal can take up most or all of the contact, as that may be only 11 Å thick", "the search is short and can miss the lowest arrangement, and the barriers have no image lowering or band bending", "the k-mesh is shifted to leave out the zone's centre, so states at a band's very edge aren't sampled; a negative barrier means that the Fermi level lies in the band, and its size is rough", "VASP supplied the band edges' small steps from the k-mesh to the true extrema, and the spin–orbit shift", "the two mixed elements' chemical potentials differ as the energies of formation of CdTe and ZnTe do, or as nearly as the contact allows", "CdZnTe₂ is an ordered crystal, which stands for the alloy with equal parts", "a parent compound's calculated gap is 0.2 to 0.4 eV too narrow, so this crystal's is probably narrower than the real alloy's"], "caution": "Some of these results are doubtful; see the notes after them.", "electron_barrier_eV": 0.54, "hole_barrier_eV": 0.94, "hse06_band_gap_eV": 1.48, "interface_energy_J_per_m2": 1.1, "interface_energy_with_no_reservoir_J_per_m2": 1.33, "values_are": "means over the cells", "cells_without_a_result": 0, "barrier_standard_error_eV": 0.07, "barrier_standard_error_is": "from the 0.14 eV by which such a contact's cells usually scatter", "chemical_potentials_against_the_elements_eV": {"Cd": -0.56, "Zn": -0.56, "Te": -0.56, "Cu": 0.0}, "cells": [{"contact_face": "(100)", "contact_strains_percent": [-1.2, -1.2], "area_angstrom2": 99.8, "formula": "Cd20Cu128Te45Zn20", "electron_barrier_eV": 0.53, "hole_barrier_eV": 0.95, "interface_energy_J_per_m2": 1.14, "k_mesh": [4, 4, 1], "largest_force_eV_per_angstrom": 0.031, "relaxation_settled": true, "thickest_mixed_layer_angstrom": 0.0, "contact_atoms": 128, "contact_atoms_over_3.6_angstrom_from_the_semiconductors": 96, "structure_from_the_learned_potential": {"lattice_angstrom": [[4.468, 8.936, 0.0], [-8.936, 4.468, 0.0], [-0.596, 2.866, 42.451]], "species": ["Cu", "Cu", "Cu", "Cu", "Cu", "Cu", "Cu", "Cu", "Cu", "Cu", "Cu", "Cu", "Cu", "Cu", "Cu", "Cu", "Cu", "Cu", "Cu", "Cu", "Cu", "Cu", "Cu", "Cu", "Cu", "Cu", "Cu", "Cu", "Cu", "Cu", "Cu", "Cu", "Te", "Te", "Te", "Te", "Te", "Cd", "Cd", "Cd", "Cd", "Cd", "Te", "Te", "Te", "Te", "Te", "Zn", "Zn", "Zn", "Zn", "Zn", "Te", "Te", "Te", "Te", "Te", "Cd", "Cd", "Cd", "Cd", "Cd", "Te", "Te", "Te", "Te", "Te", "Zn", "Zn", "Zn", "Zn", "Zn", "Te", "Te", "Te", "Te", "Te", "Cd", "Cd", "Cd", "Cd", "Cd", "Te", "Te", "Te", "Te", "Te", "Zn", "Zn", "Zn", "Zn", "Zn", "Te", "Te", "Te", "Te", "Te", "Cd", "Cd", "Cd", "Cd", "Cd", "Te", "Te", "Te", "Te", "Te", "Zn", "Zn", "Zn", "Zn", "Zn", "Te", "Te", "Te", "Te", "Te", "Cu", "Cu", "Cu", "Cu", "Cu", "Cu", "Cu", "Cu", "Cu", "Cu", "Cu", "Cu", "Cu", "Cu", "Cu", "Cu", "Cu", "Cu", "Cu", "Cu", "Cu", "Cu", "Cu", "Cu", "Cu", "Cu", "Cu", "Cu", "Cu", "Cu", "Cu", "Cu", "Cu", "Cu", "Cu", "Cu", "Cu", "Cu", "Cu", "Cu", "Cu", "Cu", "Cu", "Cu", "Cu", "Cu", "Cu", "Cu", "Cu", "Cu", "Cu", "Cu", "Cu", "Cu", "Cu", "Cu", "Cu", "Cu", "Cu", "Cu", "Cu", "Cu", "Cu", "Cu", "Cu", "Cu", "Cu", "Cu", "Cu", "Cu", "Cu", "Cu", "Cu", "Cu", "Cu", "Cu", "Cu", "Cu", "Cu", "Cu", "Cu", "Cu", "Cu", "Cu", "Cu", "Cu", "Cu", "Cu", "Cu", "Cu", "Cu", "Cu", "Cu", "Cu", "Cu", "Cu"], "cartesian_positions_angstrom": [[-4.488, 8.928, -16.694], [-6.721, 4.461, -16.698], [-2.253, 2.228, -16.664], [-1.133, 4.493, -16.643], [1.095, 8.9, -16.642], [-5.604, 6.687, -16.661], [-3.372, 11.172, -16.662], [-2.211, 7.819, -16.639], [2.17, 5.574, -16.637], [-0.04, 1.089, -16.648], [-1.089, 10.072, -16.641], [1.051, 3.319, -16.642], [-4.465, 3.367, -16.648], [-3.392, 5.626, -16.617], [3.352, 7.766, -16.616], [-0.02, 6.696, -16.557], [-2.81, 9.602, -14.962], [-6.163, 8.258, -14.96], [2.884, 9.469, -14.869], [-2.921, 3.925, -14.868], [-0.637, 2.808, -14.86], [0.602, 10.586, -14.859], [-7.378, 6.108, -14.863], [-1.594, 11.752, -14.861], [-3.885, 7.343, -14.817], [-5.089, 10.517, -14.818], [-5.074, 5.122, -14.818], [-3.9, 12.737, -14.818], [-1.701, 6.133, -14.798], [1.663, 7.262, -14.796], [-0.596, 8.391, -14.678], [0.558, 5.004, -14.678], [-6.721, 4.464, -12.806], [-1.549, 4.32, -12.768], [1.515, 9.077, -12.766], [2.4, 4.863, -12.716], [-2.438, 8.539, -12.715], [-6.668, 6.906, -11.184], [-2.261, 10.959, -11.183], [-2.234, 2.228, -10.937], [2.216, 7.009, -10.899], [-2.197, 6.398, -10.896], [0.072, 2.225, -9.341], [-0.071, 11.179, -9.336], [-4.51, 6.672, -9.327], [-4.419, 11.202, -9.323], [0.007, 6.702, -9.207], [-4.489, 4.46, -7.827], [-4.467, 8.936, -7.852], [0.024, 0.013, -7.827], [0.01, 4.429, -7.811], [-0.008, 8.974, -7.81], [-6.702, 4.468, -6.376], [2.234, 4.468, -6.376], [2.234, 8.936, -6.376], [-2.234, 4.468, -6.376], [-2.234, 8.936, -6.376], [-2.234, 11.169, -4.653], [-6.702, 6.702, -4.653], [2.234, 6.702, -4.653], [-2.234, 2.234, -4.653], [-2.234, 6.702, -4.653], [0.0, 11.169, -2.929], [-4.468, 6.702, -2.929], [-4.468, 11.169, -2.929], [0.0, 2.234, -2.929], [0.0, 6.702, -2.929], [-4.468, 4.468, -1.464], [-4.468, 8.936, -1.464], [0.0, 0.0, -1.464], [0.0, 4.468, -1.464], [0.0, 8.936, -1.464], [-6.702, 4.468, 0.0], [2.234, 4.468, 0.0], [2.234, 8.936, 0.0], [-2.234, 4.468, 0.0], [-2.234, 8.936, 0.0], [-2.234, 11.169, 1.724], [-6.702, 6.702, 1.724], [2.234, 6.702, 1.724], [-2.234, 2.234, 1.724], [-2.234, 6.702, 1.724], [0.0, 11.169, 3.447], [-4.468, 6.702, 3.447], [-4.468, 11.169, 3.447], [0.0, 2.234, 3.447], [0.0, 6.702, 3.447], [-4.468, 4.468, 4.912], [-4.468, 8.936, 4.912], [0.0, 0.0, 4.912], [0.0, 4.468, 4.912], [0.0, 8.936, 4.912], [-6.702, 4.468, 6.376], [2.234, 4.468, 6.376], [2.234, 8.936, 6.376], [-2.234, 4.468, 6.376], [-2.234, 8.936, 6.376], [-2.236, 11.161, 8.076], [-6.652, 6.706, 8.088], [2.239, 6.702, 8.121], [-2.265, 2.231, 8.084], [-2.205, 6.711, 8.074], [0.003, 2.23, 9.75], [-4.414, 6.714, 9.828], [-0.028, 11.123, 9.838], [-4.43, 11.155, 9.846], [-0.024, 6.699, 9.861], [-4.471, 4.45, 11.22], [-8.79, 4.489, 11.231], [-0.121, 4.425, 11.249], [-4.54, 8.927, 11.329], [0.093, 8.912, 11.356], [2.093, 4.496, 12.695], [2.422, 8.9, 12.725], [-6.624, 4.912, 12.739], [-2.313, 4.033, 12.769], [-2.245, 8.956, 12.857], [-1.724, 1.713, 14.74], [-7.32, 7.361, 14.784], [-2.936, 10.638, 14.858], [-8.381, 5.08, 14.864], [-1.673, 7.357, 14.892], [-5.157, 11.84, 14.882], [-0.651, 3.987, 14.895], [-5.158, 6.134, 14.896], [-3.986, 8.355, 14.912], [-3.901, 2.915, 14.908], [-0.626, 9.654, 14.929], [0.538, 6.178, 14.929], [-2.865, 5.21, 14.942], [-6.188, 3.835, 14.96], [-6.155, 9.6, 15.01], [1.531, 8.421, 15.02], [-0.054, 2.295, 16.616], [-3.441, 12.317, 16.683], [-4.531, 10.12, 16.706], [1.055, 10.157, 16.698], [-1.166, 5.682, 16.701], [-5.648, 7.85, 16.698], [-3.428, 6.762, 16.709], [3.306, 9.036, 16.697], [-0.076, 7.895, 16.727], [-1.175, 11.236, 16.725], [1.038, 4.511, 16.713], [-6.783, 5.647, 16.715], [-4.526, 4.531, 16.725], [-2.27, 3.411, 16.719], [-2.309, 9.006, 16.748], [2.17, 6.774, 16.765], [-6.212, 9.544, 18.523], [-3.982, 8.443, 18.537], [-1.746, 7.33, 18.537], [0.492, 6.21, 18.553], [-7.331, 7.317, 18.522], [-5.093, 6.204, 18.548], [-2.844, 5.092, 18.523], [-0.616, 3.974, 18.526], [-8.44, 5.09, 18.523], [-6.216, 3.976, 18.52], [-3.964, 2.864, 18.549], [-1.722, 1.748, 18.52], [-5.09, 11.8, 18.546], [-2.86, 10.681, 18.538], [-0.619, 9.567, 18.54], [1.618, 8.465, 18.522], [-5.651, 7.886, 20.354], [-3.412, 6.769, 20.349], [-1.182, 5.651, 20.353], [1.053, 4.53, 20.354], [-6.764, 5.647, 20.355], [-4.526, 4.535, 20.351], [-2.289, 3.418, 20.352], [-0.061, 2.296, 20.348], [-3.411, 12.355, 20.354], [-1.177, 11.241, 20.348], [1.061, 10.12, 20.35], [3.29, 9.004, 20.355], [-4.535, 10.121, 20.35], [-2.297, 9.008, 20.356], [-0.062, 7.891, 20.347], [2.17, 6.77, 20.347], [-5.079, 6.216, 22.167], [-2.852, 5.095, 22.168], [-0.624, 3.971, 22.169], [-7.321, 7.325, 22.16], [-6.195, 3.977, 22.167], [-3.964, 2.855, 22.164], [-1.739, 1.737, 22.166], [-8.434, 5.088, 22.173], [-2.846, 10.686, 22.166], [-0.617, 9.565, 22.173], [1.606, 8.439, 22.166], [-5.088, 11.795, 22.168], [-3.967, 8.451, 22.163], [-1.738, 7.335, 22.163], [0.491, 6.212, 22.162], [-6.209, 9.567, 22.169], [-4.512, 4.539, 23.972], [-2.299, 3.396, 23.997], [-0.065, 2.293, 23.976], [-6.747, 5.655, 23.976], [-1.161, 11.238, 23.996], [1.056, 10.108, 23.998], [3.283, 8.993, 23.972], [-3.388, 12.356, 23.993], [-2.289, 9.017, 23.996], [-0.072, 7.887, 23.994], [2.153, 6.767, 23.992], [-4.519, 10.129, 23.969], [-3.401, 6.794, 23.996], [-1.187, 5.65, 23.971], [1.047, 4.532, 23.974], [-5.636, 7.894, 23.975]]}, "structure_relaxed_in_r2scan": {"lattice_angstrom": [[4.468, 8.936, 0.0], [-8.936, 4.468, 0.0], [-0.591, 2.864, 42.43]], "species": ["Cu", "Cu", "Cu", "Cu", "Cu", "Cu", "Cu", "Cu", "Cu", "Cu", "Cu", "Cu", "Cu", "Cu", "Cu", "Cu", "Cu", "Cu", "Cu", "Cu", "Cu", "Cu", "Cu", "Cu", "Cu", "Cu", "Cu", "Cu", "Cu", "Cu", "Cu", "Cu", "Te", "Te", "Te", "Te", "Te", "Cd", "Cd", "Cd", "Cd", "Cd", "Te", "Te", "Te", "Te", "Te", "Zn", "Zn", "Zn", "Zn", "Zn", "Te", "Te", "Te", "Te", "Te", "Cd", "Cd", "Cd", "Cd", "Cd", "Te", "Te", "Te", "Te", "Te", "Zn", "Zn", "Zn", "Zn", "Zn", "Te", "Te", "Te", "Te", "Te", "Cd", "Cd", "Cd", "Cd", "Cd", "Te", "Te", "Te", "Te", "Te", "Zn", "Zn", "Zn", "Zn", "Zn", "Te", "Te", "Te", "Te", "Te", "Cd", "Cd", "Cd", "Cd", "Cd", "Te", "Te", "Te", "Te", "Te", "Zn", "Zn", "Zn", "Zn", "Zn", "Te", "Te", "Te", "Te", "Te", "Cu", "Cu", "Cu", "Cu", "Cu", "Cu", "Cu", "Cu", "Cu", "Cu", "Cu", "Cu", "Cu", "Cu", "Cu", "Cu", "Cu", "Cu", "Cu", "Cu", "Cu", "Cu", "Cu", "Cu", "Cu", "Cu", "Cu", "Cu", "Cu", "Cu", "Cu", "Cu", "Cu", "Cu", "Cu", "Cu", "Cu", "Cu", "Cu", "Cu", "Cu", "Cu", "Cu", "Cu", "Cu", "Cu", "Cu", "Cu", "Cu", "Cu", "Cu", "Cu", "Cu", "Cu", "Cu", "Cu", "Cu", "Cu", "Cu", "Cu", "Cu", "Cu", "Cu", "Cu", "Cu", "Cu", "Cu", "Cu", "Cu", "Cu", "Cu", "Cu", "Cu", "Cu", "Cu", "Cu", "Cu", "Cu", "Cu", "Cu", "Cu", "Cu", "Cu", "Cu", "Cu", "Cu", "Cu", "Cu", "Cu", "Cu", "Cu", "Cu", "Cu", "Cu", "Cu", "Cu"], "cartesian_positions_angstrom": [[-4.491, 8.929, -16.697], [-6.722, 4.462, -16.675], [-2.254, 2.229, -16.655], [-1.135, 4.494, -16.628], [1.092, 8.899, -16.632], [-5.609, 6.686, -16.66], [-3.37, 11.175, -16.657], [-2.211, 7.819, -16.633], [2.167, 5.576, -16.63], [-0.042, 1.087, -16.653], [-1.093, 10.067, -16.644], [1.051, 3.329, -16.649], [-4.466, 3.371, -16.653], [-3.386, 5.625, -16.62], [3.347, 7.77, -16.619], [-0.023, 6.695, -16.554], [-2.807, 9.594, -14.961], [-6.168, 8.267, -14.963], [2.881, 9.463, -14.861], [-2.916, 3.928, -14.86], [-0.631, 2.796, -14.863], [0.593, 10.595, -14.862], [-7.38, 6.114, -14.867], [-1.595, 11.745, -14.864], [-3.898, 7.337, -14.828], [-5.073, 10.53, -14.825], [-5.062, 5.119, -14.814], [-3.906, 12.743, -14.806], [-1.701, 6.14, -14.793], [1.658, 7.256, -14.796], [-0.592, 8.396, -14.687], [0.552, 4.997, -14.68], [-6.708, 4.469, -12.826], [-1.538, 4.32, -12.769], [1.509, 9.072, -12.765], [2.421, 4.867, -12.728], [-2.448, 8.536, -12.722], [-6.67, 6.915, -11.194], [-2.25, 10.952, -11.195], [-2.229, 2.222, -10.962], [2.206, 7.014, -10.908], [-2.194, 6.392, -10.91], [0.072, 2.222, -9.339], [-0.063, 11.181, -9.337], [-4.507, 6.671, -9.33], [-4.42, 11.2, -9.331], [0.004, 6.701, -9.202], [-4.489, 4.46, -7.839], [-4.468, 8.936, -7.868], [0.022, 0.008, -7.84], [0.009, 4.423, -7.822], [-0.009, 8.98, -7.822], [-6.702, 4.468, -6.376], [2.234, 4.468, -6.376], [2.234, 8.936, -6.376], [-2.234, 4.468, -6.376], [-2.234, 8.936, -6.376], [-2.234, 11.169, -4.653], [-6.702, 6.702, -4.653], [2.234, 6.702, -4.653], [-2.234, 2.234, -4.653], [-2.234, 6.702, -4.653], [0.0, 11.169, -2.929], [-4.468, 6.702, -2.929], [-4.468, 11.169, -2.929], [0.0, 2.234, -2.929], [0.0, 6.702, -2.929], [-4.468, 4.468, -1.464], [-4.468, 8.936, -1.464], [0.0, 0.0, -1.464], [0.0, 4.468, -1.464], [0.0, 8.936, -1.464], [-6.702, 4.468, 0.0], [2.234, 4.468, 0.0], [2.234, 8.936, 0.0], [-2.234, 4.468, 0.0], [-2.234, 8.936, 0.0], [-2.234, 11.169, 1.724], [-6.702, 6.702, 1.724], [2.234, 6.702, 1.724], [-2.234, 2.234, 1.724], [-2.234, 6.702, 1.724], [0.0, 11.169, 3.447], [-4.468, 6.702, 3.447], [-4.468, 11.169, 3.447], [0.0, 2.234, 3.447], [0.0, 6.702, 3.447], [-4.468, 4.468, 4.912], [-4.468, 8.936, 4.912], [0.0, 0.0, 4.912], [0.0, 4.468, 4.912], [0.0, 8.936, 4.912], [-6.702, 4.468, 6.376], [2.234, 4.468, 6.376], [2.234, 8.936, 6.376], [-2.234, 4.468, 6.376], [-2.234, 8.936, 6.376], [-2.242, 11.16, 8.091], [-6.658, 6.706, 8.101], [2.231, 6.702, 8.136], [-2.272, 2.23, 8.098], [-2.206, 6.712, 8.087], [-0.002, 2.236, 9.756], [-4.418, 6.712, 9.827], [-0.031, 11.128, 9.843], [-4.439, 11.154, 9.851], [-0.027, 6.71, 9.871], [-4.474, 4.454, 11.246], [-8.784, 4.491, 11.238], [-0.131, 4.434, 11.265], [-4.559, 8.918, 11.336], [0.107, 8.927, 11.378], [2.085, 4.508, 12.703], [2.433, 8.886, 12.742], [-6.625, 4.94, 12.742], [-2.319, 4.009, 12.782], [-2.258, 8.972, 12.883], [-1.724, 1.725, 14.746], [-7.321, 7.345, 14.783], [-2.938, 10.645, 14.866], [-8.396, 5.078, 14.88], [-1.668, 7.353, 14.885], [-5.151, 11.83, 14.904], [-0.638, 3.995, 14.899], [-5.138, 6.143, 14.913], [-3.988, 8.354, 14.915], [-3.923, 2.908, 14.918], [-0.624, 9.657, 14.93], [0.533, 6.19, 14.955], [-2.858, 5.201, 14.945], [-6.197, 3.849, 14.956], [-6.161, 9.593, 15.01], [1.53, 8.431, 15.023], [-0.056, 2.298, 16.628], [-3.439, 12.32, 16.696], [-4.533, 10.114, 16.714], [1.057, 10.157, 16.709], [-1.167, 5.68, 16.715], [-5.649, 7.853, 16.708], [-3.421, 6.762, 16.717], [3.304, 9.038, 16.703], [-0.076, 7.9, 16.734], [-1.181, 11.24, 16.731], [1.042, 4.504, 16.717], [-6.784, 5.649, 16.713], [-4.525, 4.531, 16.727], [-2.268, 3.412, 16.711], [-2.307, 9.005, 16.734], [2.172, 6.774, 16.769], [-6.213, 9.548, 18.528], [-3.974, 8.439, 18.541], [-1.741, 7.337, 18.542], [0.495, 6.21, 18.559], [-7.328, 7.315, 18.537], [-5.095, 6.203, 18.553], [-2.844, 5.091, 18.527], [-0.616, 3.973, 18.528], [-8.439, 5.09, 18.527], [-6.215, 3.976, 18.526], [-3.961, 2.867, 18.555], [-1.727, 1.75, 18.524], [-5.09, 11.802, 18.555], [-2.861, 10.673, 18.539], [-0.622, 9.571, 18.543], [1.621, 8.46, 18.532], [-5.649, 7.886, 20.351], [-3.41, 6.768, 20.345], [-1.18, 5.649, 20.348], [1.054, 4.532, 20.358], [-6.759, 5.644, 20.364], [-4.526, 4.538, 20.35], [-2.288, 3.421, 20.357], [-0.061, 2.294, 20.338], [-3.41, 12.357, 20.35], [-1.179, 11.24, 20.344], [1.062, 10.121, 20.349], [3.29, 9.005, 20.356], [-4.535, 10.117, 20.341], [-2.295, 9.009, 20.366], [-0.062, 7.893, 20.343], [2.172, 6.768, 20.353], [-5.075, 6.217, 22.164], [-2.851, 5.096, 22.154], [-0.622, 3.969, 22.159], [-7.32, 7.324, 22.14], [-6.192, 3.972, 22.158], [-3.966, 2.856, 22.148], [-1.737, 1.739, 22.154], [-8.433, 5.088, 22.163], [-2.85, 10.687, 22.146], [-0.616, 9.567, 22.168], [1.609, 8.438, 22.148], [-5.085, 11.794, 22.154], [-3.965, 8.447, 22.154], [-1.734, 7.333, 22.146], [0.49, 6.214, 22.154], [-6.206, 9.566, 22.158], [-4.511, 4.534, 23.956], [-2.3, 3.399, 23.973], [-0.058, 2.292, 23.961], [-6.745, 5.657, 23.959], [-1.161, 11.236, 23.982], [1.06, 10.109, 23.979], [3.282, 8.993, 23.951], [-3.39, 12.356, 23.974], [-2.289, 9.016, 23.971], [-0.072, 7.891, 23.981], [2.157, 6.768, 23.968], [-4.514, 10.127, 23.951], [-3.396, 6.789, 23.978], [-1.186, 5.652, 23.953], [1.049, 4.528, 23.958], [-5.641, 7.894, 23.959]]}}, {"contact_face": "(100)", "contact_strains_percent": [-2.0, -2.0], "area_angstrom2": 79.8, "formula": "Cd16Cu92Te36Zn16", "electron_barrier_eV": 0.45, "hole_barrier_eV": 1.03, "interface_energy_J_per_m2": 1.09, "k_mesh": [4, 4, 1], "largest_force_eV_per_angstrom": 0.029, "relaxation_settled": true, "thickest_mixed_layer_angstrom": 0.0, "contact_atoms": 92, "contact_atoms_over_3.6_angstrom_from_the_semiconductors": 65, "structure_from_the_learned_potential": {"lattice_angstrom": [[8.936, 0.0, 0.0], [0.0, 8.936, 0.0], [-1.37, 2.408, 40.769]], "species": ["Cu", "Cu", "Cu", "Cu", "Cu", "Cu", "Cu", "Cu", "Cu", "Cu", "Cu", "Cu", "Cu", "Cu", "Cu", "Cu", "Cu", "Cu", "Cu", "Cu", "Cu", "Cu", "Cu", "Cu", "Cu", "Cu", "Te", "Te", "Te", "Te", "Cd", "Cd", "Cd", "Cd", "Te", "Te", "Te", "Te", "Zn", "Zn", "Zn", "Zn", "Te", "Te", "Te", "Te", "Cd", "Cd", "Cd", "Cd", "Te", "Te", "Te", "Te", "Zn", "Zn", "Zn", "Zn", "Te", "Te", "Te", "Te", "Cd", "Cd", "Cd", "Cd", "Te", "Te", "Te", "Te", "Zn", "Zn", "Zn", "Zn", "Te", "Te", "Te", "Te", "Cd", "Cd", "Cd", "Cd", "Te", "Te", "Te", "Te", "Zn", "Zn", "Zn", "Zn", "Te", "Te", "Te", "Te", "Cu", "Cu", "Cu", "Cu", "Cu", "Cu", "Cu", "Cu", "Cu", "Cu", "Cu", "Cu", "Cu", "Cu", "Cu", "Cu", "Cu", "Cu", "Cu", "Cu", "Cu", "Cu", "Cu", "Cu", "Cu", "Cu", "Cu", "Cu", "Cu", "Cu", "Cu", "Cu", "Cu", "Cu", "Cu", "Cu", "Cu", "Cu", "Cu", "Cu", "Cu", "Cu", "Cu", "Cu", "Cu", "Cu", "Cu", "Cu", "Cu", "Cu", "Cu", "Cu", "Cu", "Cu", "Cu", "Cu", "Cu", "Cu", "Cu", "Cu", "Cu", "Cu", "Cu", "Cu", "Cu", "Cu"], "cartesian_positions_angstrom": [[0.852, 0.151, -16.611], [3.632, 4.306, -16.613], [2.24, 2.229, -16.613], [7.042, 4.996, -16.588], [0.193, 3.594, -16.588], [4.289, 0.862, -16.587], [6.376, 8.397, -16.583], [5.671, 2.933, -16.587], [7.747, 1.523, -16.583], [1.528, 5.682, -16.569], [2.956, 7.709, -16.568], [5.002, 6.342, -16.537], [8.416, 7.051, -16.535], [7.443, 3.202, -14.837], [5.978, 1.257, -14.837], [2.64, 0.519, -14.801], [1.843, 3.939, -14.801], [3.926, 2.611, -14.799], [0.556, 1.847, -14.798], [1.219, 7.393, -14.776], [3.269, 5.999, -14.776], [8.779, 5.334, -14.74], [4.638, 8.06, -14.739], [6.708, 6.697, -14.692], [5.366, 4.615, -14.638], [8.056, 8.775, -14.629], [7.261, 4.634, -12.696], [6.153, 8.767, -12.695], [1.249, 0.109, -12.684], [3.23, 4.353, -12.681], [2.237, 6.697, -11.269], [6.698, 2.233, -11.161], [2.231, 2.237, -10.968], [6.708, 6.7, -10.787], [8.886, 2.253, -9.315], [4.512, 2.214, -9.316], [0.11, 6.699, -9.296], [4.366, 6.706, -9.298], [0.011, 0.013, -7.834], [-0.001, 4.471, -7.82], [4.472, -0.004, -7.821], [4.46, 4.456, -7.835], [6.702, 8.936, -6.376], [6.702, 4.468, -6.376], [2.234, 0.0, -6.376], [2.234, 4.468, -6.376], [6.702, 6.702, -4.653], [6.702, 2.234, -4.653], [2.234, 6.702, -4.653], [2.234, 2.234, -4.653], [8.936, 6.702, -2.929], [0.0, 2.234, -2.929], [4.468, 6.702, -2.929], [4.468, 2.234, -2.929], [0.0, 0.0, -1.464], [0.0, 4.468, -1.464], [4.468, 0.0, -1.464], [4.468, 4.468, -1.464], [6.702, 8.936, 0.0], [6.702, 4.468, 0.0], [2.234, 0.0, 0.0], [2.234, 4.468, 0.0], [6.702, 6.702, 1.724], [6.702, 2.234, 1.724], [2.234, 6.702, 1.724], [2.234, 2.234, 1.724], [8.936, 6.702, 3.447], [0.0, 2.234, 3.447], [4.468, 6.702, 3.447], [4.468, 2.234, 3.447], [0.0, 0.0, 4.912], [0.0, 4.468, 4.912], [4.468, 0.0, 4.912], [4.468, 4.468, 4.912], [6.702, 8.936, 6.376], [6.702, 4.468, 6.376], [2.234, 0.0, 6.376], [2.234, 4.468, 6.376], [6.711, 6.702, 8.092], [6.709, 2.234, 8.052], [2.244, 6.702, 8.118], [2.242, 2.234, 8.087], [4.503, 2.142, 9.786], [8.911, 2.31, 9.786], [4.5, 6.622, 9.871], [8.919, 6.764, 9.871], [0.08, 0.113, 11.26], [4.404, 4.335, 11.261], [8.755, 4.514, 11.292], [4.664, 8.871, 11.294], [2.376, 0.211, 12.669], [2.105, 4.244, 12.671], [6.866, 0.149, 12.88], [6.55, 4.306, 12.88], [2.235, 6.694, 13.332], [6.71, 2.229, 14.766], [1.229, 2.948, 14.974], [3.252, 1.512, 14.974], [7.411, 7.7, 15.019], [6.005, 5.693, 15.017], [8.767, 0.865, 15.019], [4.652, 3.592, 15.021], [5.332, 0.165, 15.055], [8.084, 4.294, 15.059], [1.873, 8.388, 15.093], [2.609, 5.006, 15.095], [0.511, 6.342, 15.116], [3.97, 7.051, 15.116], [8.422, 2.569, 16.787], [4.997, 1.89, 16.786], [1.538, 1.219, 16.824], [2.945, 3.242, 16.826], [5.692, 7.384, 16.854], [7.726, 6.012, 16.854], [7.053, 0.544, 16.847], [0.161, 8.084, 16.859], [6.366, 3.917, 16.848], [4.322, 5.312, 16.86], [3.626, 8.784, 16.868], [0.856, 4.613, 16.87], [2.241, 6.698, 16.895], [3.968, 7.044, 18.699], [5.34, 0.178, 18.68], [3.274, 1.549, 18.681], [4.652, 3.593, 18.688], [6.025, 5.658, 18.687], [7.396, 7.739, 18.686], [8.77, 0.867, 18.687], [6.71, 2.23, 18.672], [8.08, 4.283, 18.684], [0.516, 6.353, 18.7], [1.896, 8.43, 18.677], [1.212, 2.91, 18.682], [2.59, 4.967, 18.679], [5.682, 7.388, 20.515], [7.054, 0.514, 20.523], [4.995, 1.885, 20.516], [6.365, 3.945, 20.524], [7.741, 6.013, 20.519], [0.18, 8.078, 20.519], [1.559, 1.198, 20.521], [8.428, 2.57, 20.513], [0.87, 4.632, 20.516], [2.244, 6.702, 20.51], [3.62, 8.765, 20.518], [2.932, 3.257, 20.522], [4.309, 5.32, 20.519], [7.394, 7.732, 22.358], [8.776, 0.852, 22.354], [6.709, 2.224, 22.352], [8.087, 4.29, 22.331], [0.529, 6.366, 22.351], [1.902, 8.42, 22.351], [3.284, 1.54, 22.359], [1.213, 2.906, 22.354], [2.59, 4.983, 22.33], [3.967, 7.049, 22.345], [5.338, 0.168, 22.353], [4.649, 3.601, 22.361], [6.028, 5.67, 22.359]]}, "structure_relaxed_in_r2scan": {"lattice_angstrom": [[8.936, 0.0, 0.0], [0.0, 8.936, 0.0], [-1.381, 2.406, 40.744]], "species": ["Cu", "Cu", "Cu", "Cu", "Cu", "Cu", "Cu", "Cu", "Cu", "Cu", "Cu", "Cu", "Cu", "Cu", "Cu", "Cu", "Cu", "Cu", "Cu", "Cu", "Cu", "Cu", "Cu", "Cu", "Cu", "Cu", "Te", "Te", "Te", "Te", "Cd", "Cd", "Cd", "Cd", "Te", "Te", "Te", "Te", "Zn", "Zn", "Zn", "Zn", "Te", "Te", "Te", "Te", "Cd", "Cd", "Cd", "Cd", "Te", "Te", "Te", "Te", "Zn", "Zn", "Zn", "Zn", "Te", "Te", "Te", "Te", "Cd", "Cd", "Cd", "Cd", "Te", "Te", "Te", "Te", "Zn", "Zn", "Zn", "Zn", "Te", "Te", "Te", "Te", "Cd", "Cd", "Cd", "Cd", "Te", "Te", "Te", "Te", "Zn", "Zn", "Zn", "Zn", "Te", "Te", "Te", "Te", "Cu", "Cu", "Cu", "Cu", "Cu", "Cu", "Cu", "Cu", "Cu", "Cu", "Cu", "Cu", "Cu", "Cu", "Cu", "Cu", "Cu", "Cu", "Cu", "Cu", "Cu", "Cu", "Cu", "Cu", "Cu", "Cu", "Cu", "Cu", "Cu", "Cu", "Cu", "Cu", "Cu", "Cu", "Cu", "Cu", "Cu", "Cu", "Cu", "Cu", "Cu", "Cu", "Cu", "Cu", "Cu", "Cu", "Cu", "Cu", "Cu", "Cu", "Cu", "Cu", "Cu", "Cu", "Cu", "Cu", "Cu", "Cu", "Cu", "Cu", "Cu", "Cu", "Cu", "Cu", "Cu", "Cu"], "cartesian_positions_angstrom": [[0.853, 0.155, -16.598], [3.637, 4.305, -16.608], [2.247, 2.228, -16.618], [7.051, 4.993, -16.568], [0.19, 3.596, -16.596], [4.292, 0.862, -16.602], [6.38, 8.398, -16.563], [5.677, 2.935, -16.585], [7.75, 1.526, -16.584], [1.536, 5.683, -16.583], [2.955, 7.71, -16.587], [5.008, 6.339, -16.538], [8.416, 7.05, -16.534], [7.449, 3.194, -14.82], [5.972, 1.266, -14.83], [2.643, 0.518, -14.805], [1.846, 3.937, -14.813], [3.929, 2.608, -14.801], [0.562, 1.857, -14.8], [1.22, 7.386, -14.785], [3.269, 6.004, -14.78], [8.793, 5.338, -14.741], [4.633, 8.053, -14.75], [6.709, 6.695, -14.686], [5.371, 4.612, -14.639], [8.053, 8.784, -14.626], [7.296, 4.638, -12.693], [6.109, 8.773, -12.698], [1.261, 0.081, -12.691], [3.208, 4.366, -12.688], [2.232, 6.691, -11.274], [6.691, 2.24, -11.185], [2.224, 2.235, -11.007], [6.702, 6.7, -10.805], [8.887, 2.25, -9.323], [4.502, 2.216, -9.322], [0.105, 6.7, -9.295], [4.363, 6.704, -9.299], [0.009, 0.015, -7.849], [-0.003, 4.468, -7.837], [4.47, -0.001, -7.836], [4.459, 4.452, -7.85], [6.702, 8.936, -6.376], [6.702, 4.468, -6.376], [2.234, 0.0, -6.376], [2.234, 4.468, -6.376], [6.702, 6.702, -4.653], [6.702, 2.234, -4.653], [2.234, 6.702, -4.653], [2.234, 2.234, -4.653], [8.936, 6.702, -2.929], [0.0, 2.234, -2.929], [4.468, 6.702, -2.929], [4.468, 2.234, -2.929], [0.0, 0.0, -1.464], [0.0, 4.468, -1.464], [4.468, 0.0, -1.464], [4.468, 4.468, -1.464], [6.702, 8.936, 0.0], [6.702, 4.468, 0.0], [2.234, 0.0, 0.0], [2.234, 4.468, 0.0], [6.702, 6.702, 1.724], [6.702, 2.234, 1.724], [2.234, 6.702, 1.724], [2.234, 2.234, 1.724], [8.936, 6.702, 3.447], [0.0, 2.234, 3.447], [4.468, 6.702, 3.447], [4.468, 2.234, 3.447], [0.0, 0.0, 4.912], [0.0, 4.468, 4.912], [4.468, 0.0, 4.912], [4.468, 4.468, 4.912], [6.702, 8.936, 6.376], [6.702, 4.468, 6.376], [2.234, 0.0, 6.376], [2.234, 4.468, 6.376], [6.711, 6.701, 8.105], [6.711, 2.234, 8.062], [2.242, 6.701, 8.138], [2.243, 2.234, 8.099], [4.506, 2.151, 9.787], [8.916, 2.309, 9.788], [4.504, 6.63, 9.869], [8.918, 6.762, 9.872], [0.09, 0.113, 11.277], [4.401, 4.344, 11.278], [8.745, 4.518, 11.316], [4.683, 8.872, 11.312], [2.393, 0.202, 12.674], [2.103, 4.248, 12.681], [6.877, 0.173, 12.895], [6.55, 4.289, 12.898], [2.246, 6.694, 13.367], [6.713, 2.23, 14.788], [1.219, 2.942, 14.994], [3.259, 1.516, 14.988], [7.419, 7.697, 15.013], [6.004, 5.704, 15.011], [8.78, 0.868, 15.032], [4.638, 3.592, 15.026], [5.326, 0.154, 15.061], [8.09, 4.306, 15.07], [1.878, 8.394, 15.11], [2.605, 5.001, 15.117], [0.514, 6.347, 15.134], [3.968, 7.045, 15.137], [8.419, 2.57, 16.8], [4.995, 1.893, 16.794], [1.539, 1.221, 16.85], [2.943, 3.236, 16.847], [5.696, 7.382, 16.865], [7.722, 6.017, 16.867], [7.051, 0.541, 16.835], [0.163, 8.084, 16.869], [6.363, 3.919, 16.841], [4.328, 5.308, 16.87], [3.629, 8.781, 16.88], [0.856, 4.616, 16.885], [2.24, 6.697, 16.916], [3.971, 7.045, 18.7], [5.342, 0.176, 18.674], [3.276, 1.547, 18.687], [4.652, 3.591, 18.692], [6.023, 5.655, 18.689], [7.398, 7.744, 18.686], [8.764, 0.866, 18.687], [6.708, 2.228, 18.66], [8.075, 4.288, 18.681], [0.514, 6.35, 18.706], [1.895, 8.426, 18.68], [1.206, 2.912, 18.686], [2.59, 4.967, 18.68], [5.684, 7.39, 20.496], [7.049, 0.516, 20.528], [4.996, 1.883, 20.5], [6.362, 3.941, 20.525], [7.734, 6.013, 20.511], [0.176, 8.078, 20.51], [1.555, 1.198, 20.515], [8.417, 2.571, 20.494], [0.866, 4.631, 20.514], [2.245, 6.7, 20.493], [3.62, 8.764, 20.52], [2.93, 3.256, 20.52], [4.31, 5.318, 20.514], [7.384, 7.734, 22.342], [8.766, 0.854, 22.334], [6.704, 2.223, 22.349], [8.08, 4.29, 22.315], [0.526, 6.364, 22.332], [1.899, 8.416, 22.331], [3.286, 1.537, 22.342], [1.2, 2.907, 22.332], [2.587, 4.986, 22.314], [3.967, 7.046, 22.33], [5.334, 0.165, 22.345], [4.645, 3.597, 22.345], [6.022, 5.671, 22.342]]}}, {"contact_face": "(111)", "contact_strains_percent": [-0.1, -3.8], "area_angstrom2": 79.8, "formula": "Cd16Cu105Te36Zn16", "electron_barrier_eV": 0.64, "hole_barrier_eV": 0.84, "interface_energy_J_per_m2": 1.03, "k_mesh": [4, 4, 1], "largest_force_eV_per_angstrom": 0.032, "relaxation_settled": true, "thickest_mixed_layer_angstrom": 0.0, "contact_atoms": 105, "contact_atoms_over_3.6_angstrom_from_the_semiconductors": 76, "structure_from_the_learned_potential": {"lattice_angstrom": [[8.936, 0.0, 0.0], [0.0, 8.936, 0.0], [-2.666, 2.647, 42.423]], "species": ["Cu", "Cu", "Cu", "Cu", "Cu", "Cu", "Cu", "Cu", "Cu", "Cu", "Cu", "Cu", "Cu", "Cu", "Cu", "Cu", "Cu", "Cu", "Cu", "Cu", "Cu", "Cu", "Cu", "Cu", "Cu", "Cu", "Cu", "Cu", "Cu", "Cu", "Te", "Te", "Te", "Te", "Cd", "Cd", "Cd", "Cd", "Te", "Te", "Te", "Te", "Zn", "Zn", "Zn", "Zn", "Te", "Te", "Te", "Te", "Cd", "Cd", "Cd", "Cd", "Te", "Te", "Te", "Te", "Zn", "Zn", "Zn", "Zn", "Te", "Te", "Te", "Te", "Cd", "Cd", "Cd", "Cd", "Te", "Te", "Te", "Te", "Zn", "Zn", "Zn", "Zn", "Te", "Te", "Te", "Te", "Cd", "Cd", "Cd", "Cd", "Te", "Te", "Te", "Te", "Zn", "Zn", "Zn", "Zn", "Te", "Te", "Te", "Te", "Cu", "Cu", "Cu", "Cu", "Cu", "Cu", "Cu", "Cu", "Cu", "Cu", "Cu", "Cu", "Cu", "Cu", "Cu", "Cu", "Cu", "Cu", "Cu", "Cu", "Cu", "Cu", "Cu", "Cu", "Cu", "Cu", "Cu", "Cu", "Cu", "Cu", "Cu", "Cu", "Cu", "Cu", "Cu", "Cu", "Cu", "Cu", "Cu", "Cu", "Cu", "Cu", "Cu", "Cu", "Cu", "Cu", "Cu", "Cu", "Cu", "Cu", "Cu", "Cu", "Cu", "Cu", "Cu", "Cu", "Cu", "Cu", "Cu", "Cu", "Cu", "Cu", "Cu", "Cu", "Cu", "Cu", "Cu", "Cu", "Cu", "Cu", "Cu", "Cu", "Cu", "Cu", "Cu"], "cartesian_positions_angstrom": [[1.202, 8.804, -17.057], [6.568, 3.434, -17.058], [2.397, 4.63, -17.052], [2.985, 7.006, -17.042], [4.784, 5.206, -17.047], [5.978, 1.051, -17.038], [3.6, 0.454, -17.032], [5.382, 7.604, -17.033], [7.771, 8.206, -17.012], [7.163, 5.831, -17.012], [0.021, 4.044, -17.007], [1.8, 2.258, -17.004], [4.181, 2.833, -17.001], [8.349, 1.655, -16.989], [0.606, 6.421, -16.956], [2.595, 8.336, -15.021], [6.106, 4.804, -15.0], [4.353, 6.567, -15.025], [3.774, 4.173, -14.972], [0.765, 1.239, -14.973], [7.934, 3.013, -14.966], [5.551, 2.411, -14.974], [7.348, 0.633, -14.945], [1.964, 5.974, -14.943], [4.934, 0.029, -14.958], [6.747, 7.191, -14.933], [1.371, 3.61, -14.92], [3.155, 1.786, -14.922], [0.203, 7.791, -14.901], [8.512, 5.402, -14.895], [1.696, 0.143, -12.748], [7.188, 4.347, -12.738], [2.584, 4.57, -12.723], [6.227, 8.796, -12.718], [2.239, 6.84, -11.05], [6.72, 2.107, -11.046], [6.727, 6.576, -11.024], [2.228, 2.333, -11.009], [4.478, 2.234, -9.318], [4.469, 6.702, -9.314], [0.015, 6.705, -9.302], [8.928, 2.231, -9.29], [0.004, -0.003, -7.822], [-0.002, 4.471, -7.825], [4.474, 0.0, -7.833], [4.464, 4.468, -7.833], [6.702, 8.936, -6.376], [6.702, 4.468, -6.376], [2.234, 0.0, -6.376], [2.234, 4.468, -6.376], [6.702, 6.702, -4.653], [6.702, 2.234, -4.653], [2.234, 6.702, -4.653], [2.234, 2.234, -4.653], [8.936, 6.702, -2.929], [0.0, 2.234, -2.929], [4.468, 6.702, -2.929], [4.468, 2.234, -2.929], [0.0, 0.0, -1.464], [0.0, 4.468, -1.464], [4.468, 0.0, -1.464], [4.468, 4.468, -1.464], [6.702, 8.936, 0.0], [6.702, 4.468, 0.0], [2.234, 0.0, 0.0], [2.234, 4.468, 0.0], [6.702, 6.702, 1.724], [6.702, 2.234, 1.724], [2.234, 6.702, 1.724], [2.234, 2.234, 1.724], [8.936, 6.702, 3.447], [0.0, 2.234, 3.447], [4.468, 6.702, 3.447], [4.468, 2.234, 3.447], [0.0, 0.0, 4.912], [0.0, 4.468, 4.912], [4.468, 0.0, 4.912], [4.468, 4.468, 4.912], [6.702, 8.936, 6.376], [6.702, 4.468, 6.376], [2.234, 0.0, 6.376], [2.234, 4.468, 6.376], [6.721, 6.7, 8.081], [6.722, 2.23, 8.095], [2.234, 6.705, 8.084], [2.226, 2.238, 8.093], [4.478, 6.697, 9.8], [8.941, 6.692, 9.829], [4.471, 2.219, 9.818], [0.006, 2.234, 9.854], [4.393, 4.462, 11.245], [0.103, 8.912, 11.296], [4.564, 8.917, 11.271], [8.848, 4.477, 11.319], [2.171, 4.242, 12.736], [6.804, 0.255, 12.731], [2.352, 8.616, 12.753], [6.571, 4.768, 12.761], [1.292, 7.076, 14.899], [7.833, 6.437, 14.927], [6.65, 1.688, 14.937], [2.496, 2.887, 14.953], [4.899, 3.474, 14.952], [5.461, 5.862, 14.975], [0.71, 4.685, 14.978], [4.258, 1.093, 14.98], [3.085, 5.283, 14.988], [8.427, 8.825, 14.981], [3.667, 7.648, 14.983], [6.046, 8.216, 14.997], [0.108, 2.292, 15.064], [1.866, 0.55, 15.067], [7.285, 4.035, 15.079], [0.262, 6.04, 16.988], [3.841, 2.458, 17.011], [5.024, 7.216, 17.013], [4.435, 4.835, 17.037], [2.636, 6.626, 17.041], [5.625, 0.661, 17.054], [0.85, 8.414, 17.052], [8.004, 1.261, 17.061], [6.227, 3.03, 17.063], [7.408, 7.804, 17.056], [1.473, 1.868, 17.085], [6.815, 5.437, 17.09], [2.057, 4.244, 17.081], [8.615, 3.659, 17.088], [3.249, 0.071, 17.091], [7.581, 2.619, 19.153], [5.191, 2.017, 19.132], [2.82, 1.429, 19.151], [0.429, 0.832, 19.144], [8.176, 5.01, 19.146], [5.789, 4.401, 19.136], [3.414, 3.802, 19.128], [1.027, 3.214, 19.161], [8.766, 7.379, 19.127], [6.377, 6.792, 19.146], [4.001, 6.19, 19.122], [1.61, 5.601, 19.122], [6.982, 0.235, 19.134], [4.605, 8.565, 19.144], [2.214, 7.978, 19.135], [7.146, 3.977, 21.232], [4.764, 3.374, 21.223], [2.385, 2.78, 21.237], [-0.002, 2.186, 21.242], [7.74, 6.36, 21.24], [5.358, 5.76, 21.228], [2.975, 5.16, 21.207], [0.593, 4.571, 21.233], [8.336, 8.738, 21.222], [5.956, 8.145, 21.238], [3.573, 7.542, 21.225], [1.187, 6.949, 21.218], [6.55, 1.591, 21.228], [4.173, 0.99, 21.237], [1.787, 0.396, 21.22], [6.714, 5.331, 23.331], [4.337, 4.727, 23.305], [1.952, 4.137, 23.316], [8.504, 3.545, 23.325], [7.306, 7.72, 23.33], [4.929, 7.117, 23.324], [2.542, 6.509, 23.298], [0.165, 5.919, 23.321], [7.902, 1.153, 23.318], [5.531, 0.563, 23.336], [3.143, -0.039, 23.312], [0.76, 8.304, 23.303], [6.115, 2.952, 23.313], [3.741, 2.343, 23.324], [1.356, 1.748, 23.31]]}, "structure_relaxed_in_r2scan": {"lattice_angstrom": [[8.936, 0.0, 0.0], [0.0, 8.936, 0.0], [-2.597, 2.714, 42.467]], "species": ["Cu", "Cu", "Cu", "Cu", "Cu", "Cu", "Cu", "Cu", "Cu", "Cu", "Cu", "Cu", "Cu", "Cu", "Cu", "Cu", "Cu", "Cu", "Cu", "Cu", "Cu", "Cu", "Cu", "Cu", "Cu", "Cu", "Cu", "Cu", "Cu", "Cu", "Te", "Te", "Te", "Te", "Cd", "Cd", "Cd", "Cd", "Te", "Te", "Te", "Te", "Zn", "Zn", "Zn", "Zn", "Te", "Te", "Te", "Te", "Cd", "Cd", "Cd", "Cd", "Te", "Te", "Te", "Te", "Zn", "Zn", "Zn", "Zn", "Te", "Te", "Te", "Te", "Cd", "Cd", "Cd", "Cd", "Te", "Te", "Te", "Te", "Zn", "Zn", "Zn", "Zn", "Te", "Te", "Te", "Te", "Cd", "Cd", "Cd", "Cd", "Te", "Te", "Te", "Te", "Zn", "Zn", "Zn", "Zn", "Te", "Te", "Te", "Te", "Cu", "Cu", "Cu", "Cu", "Cu", "Cu", "Cu", "Cu", "Cu", "Cu", "Cu", "Cu", "Cu", "Cu", "Cu", "Cu", "Cu", "Cu", "Cu", "Cu", "Cu", "Cu", "Cu", "Cu", "Cu", "Cu", "Cu", "Cu", "Cu", "Cu", "Cu", "Cu", "Cu", "Cu", "Cu", "Cu", "Cu", "Cu", "Cu", "Cu", "Cu", "Cu", "Cu", "Cu", "Cu", "Cu", "Cu", "Cu", "Cu", "Cu", "Cu", "Cu", "Cu", "Cu", "Cu", "Cu", "Cu", "Cu", "Cu", "Cu", "Cu", "Cu", "Cu", "Cu", "Cu", "Cu", "Cu", "Cu", "Cu", "Cu", "Cu", "Cu", "Cu", "Cu", "Cu"], "cartesian_positions_angstrom": [[1.199, 8.8, -17.07], [6.566, 3.43, -17.074], [2.395, 4.626, -17.068], [2.981, 7.005, -17.05], [4.785, 5.202, -17.056], [5.971, 1.042, -17.058], [3.597, 0.449, -17.055], [5.379, 7.599, -17.042], [7.766, 8.201, -17.039], [7.161, 5.822, -17.024], [0.019, 4.038, -17.031], [1.792, 2.252, -17.023], [4.175, 2.829, -17.035], [8.342, 1.647, -17.012], [0.6, 6.411, -16.976], [2.598, 8.36, -15.01], [6.123, 4.809, -14.983], [4.364, 6.581, -15.018], [3.786, 4.183, -14.977], [0.78, 1.25, -14.979], [7.936, 3.018, -14.976], [5.556, 2.413, -15.007], [7.352, 0.636, -14.949], [1.978, 5.993, -14.948], [4.936, 0.043, -14.955], [6.751, 7.19, -14.942], [1.375, 3.624, -14.934], [3.167, 1.815, -14.952], [0.2, 7.794, -14.928], [8.532, 5.413, -14.897], [1.651, 0.106, -12.739], [7.227, 4.37, -12.723], [2.611, 4.561, -12.727], [6.214, 8.814, -12.714], [2.237, 6.822, -11.049], [6.717, 2.128, -11.052], [6.72, 6.593, -11.024], [2.228, 2.309, -11.031], [4.474, 2.234, -9.316], [4.468, 6.702, -9.306], [0.012, 6.703, -9.292], [8.932, 2.23, -9.288], [0.002, -0.002, -7.829], [-0.003, 4.468, -7.832], [4.471, 0.001, -7.84], [4.462, 4.466, -7.84], [6.702, 8.936, -6.376], [6.702, 4.468, -6.376], [2.234, 0.0, -6.376], [2.234, 4.468, -6.376], [6.702, 6.702, -4.653], [6.702, 2.234, -4.653], [2.234, 6.702, -4.653], [2.234, 2.234, -4.653], [8.936, 6.702, -2.929], [0.0, 2.234, -2.929], [4.468, 6.702, -2.929], [4.468, 2.234, -2.929], [0.0, 0.0, -1.464], [0.0, 4.468, -1.464], [4.468, 0.0, -1.464], [4.468, 4.468, -1.464], [6.702, 8.936, 0.0], [6.702, 4.468, 0.0], [2.234, 0.0, 0.0], [2.234, 4.468, 0.0], [6.702, 6.702, 1.724], [6.702, 2.234, 1.724], [2.234, 6.702, 1.724], [2.234, 2.234, 1.724], [8.936, 6.702, 3.447], [0.0, 2.234, 3.447], [4.468, 6.702, 3.447], [4.468, 2.234, 3.447], [0.0, 0.0, 4.912], [0.0, 4.468, 4.912], [4.468, 0.0, 4.912], [4.468, 4.468, 4.912], [6.702, 8.936, 6.376], [6.702, 4.468, 6.376], [2.234, 0.0, 6.376], [2.234, 4.468, 6.376], [6.707, 6.699, 8.087], [6.704, 2.23, 8.099], [2.226, 6.704, 8.089], [2.221, 2.238, 8.096], [4.466, 6.694, 9.794], [8.931, 6.691, 9.813], [4.459, 2.219, 9.815], [-0.005, 2.233, 9.832], [4.405, 4.459, 11.259], [0.066, 8.916, 11.281], [4.522, 8.914, 11.276], [8.854, 4.471, 11.304], [2.171, 4.214, 12.73], [6.762, 0.275, 12.721], [2.294, 8.57, 12.731], [6.601, 4.807, 12.739], [1.272, 7.044, 14.901], [7.823, 6.424, 14.952], [6.633, 1.676, 14.93], [2.48, 2.858, 14.944], [4.867, 3.452, 14.96], [5.444, 5.838, 14.974], [0.688, 4.66, 14.975], [4.255, 1.074, 15.005], [3.066, 5.261, 14.978], [8.42, 8.809, 14.97], [3.654, 7.63, 14.985], [6.037, 8.196, 14.984], [0.088, 2.27, 15.05], [1.86, 0.518, 15.046], [7.258, 4.019, 15.051], [0.259, 6.021, 17.001], [3.832, 2.44, 17.022], [5.023, 7.199, 17.022], [4.424, 4.818, 17.039], [2.63, 6.603, 17.044], [5.62, 0.642, 17.066], [0.844, 8.393, 17.055], [7.996, 1.24, 17.057], [6.216, 3.01, 17.063], [7.402, 7.785, 17.061], [1.463, 1.845, 17.081], [6.806, 5.418, 17.09], [2.044, 4.22, 17.081], [8.6, 3.64, 17.081], [3.24, 0.048, 17.093], [7.593, 2.617, 19.155], [5.198, 2.021, 19.147], [2.832, 1.432, 19.154], [0.436, 0.837, 19.147], [8.185, 5.015, 19.146], [5.795, 4.402, 19.137], [3.423, 3.804, 19.133], [1.029, 3.211, 19.161], [8.775, 7.38, 19.142], [6.389, 6.794, 19.154], [4.011, 6.196, 19.132], [1.621, 5.603, 19.132], [6.996, 0.239, 19.145], [4.612, 8.568, 19.149], [2.223, 7.976, 19.139], [7.164, 3.984, 21.232], [4.779, 3.383, 21.24], [2.398, 2.788, 21.241], [0.011, 2.193, 21.265], [7.754, 6.366, 21.254], [5.372, 5.767, 21.24], [2.992, 5.169, 21.212], [0.608, 4.577, 21.236], [8.356, 8.746, 21.238], [5.971, 8.153, 21.244], [3.588, 7.552, 21.243], [1.203, 6.959, 21.239], [6.567, 1.599, 21.242], [4.187, 0.997, 21.248], [1.803, 0.404, 21.222], [6.739, 5.349, 23.344], [4.36, 4.752, 23.327], [1.978, 4.162, 23.322], [8.528, 3.57, 23.345], [7.333, 7.742, 23.341], [4.957, 7.141, 23.345], [2.57, 6.529, 23.317], [0.187, 5.94, 23.336], [7.926, 1.173, 23.344], [5.558, 0.583, 23.35], [3.167, -0.013, 23.333], [0.793, 8.332, 23.329], [6.143, 2.976, 23.33], [3.762, 2.365, 23.334], [1.385, 1.766, 23.329]]}}, {"contact_face": "(110)", "contact_strains_percent": [2.0, -3.8], "area_angstrom2": 79.8, "formula": "Cd17Cu86Te36Zn15", "electron_barrier_eV": 0.54, "hole_barrier_eV": 0.93, "interface_energy_J_per_m2": 1.16, "rough_electron_barriers_at_the_semiconductors_upper_and_lower_faces_from_the_field_in_its_middle_eV": [0.68, 0.41], "k_mesh": [4, 2, 1], "largest_force_eV_per_angstrom": 0.027, "relaxation_settled": true, "thickest_mixed_layer_angstrom": 0.0, "contact_atoms": 86, "contact_atoms_over_3.6_angstrom_from_the_semiconductors": 56, "structure_from_the_learned_potential": {"lattice_angstrom": [[4.468, 4.468, 0.0], [-8.936, 8.936, 0.0], [-1.705, 5.624, 39.981]], "species": ["Cu", "Cu", "Cu", "Cu", "Cu", "Cu", "Cu", "Cu", "Cu", "Cu", "Cu", "Cu", "Cu", "Cu", "Cu", "Cu", "Cu", "Cu", "Cu", "Cu", "Cu", "Cu", "Cu", "Cu", "Cu", "Cu", "Cu", "Te", "Te", "Te", "Te", "Cd", "Cd", "Cd", "Cd", "Te", "Te", "Te", "Te", "Zn", "Zn", "Zn", "Zn", "Te", "Te", "Te", "Te", "Cd", "Cd", "Cd", "Cd", "Te", "Te", "Te", "Te", "Zn", "Zn", "Zn", "Zn", "Te", "Te", "Te", "Te", "Cd", "Cd", "Cd", "Cd", "Te", "Te", "Te", "Te", "Zn", "Zn", "Zn", "Zn", "Te", "Te", "Te", "Te", "Cd", "Cd", "Cd", "Cd", "Te", "Te", "Te", "Te", "Zn", "Zn", "Zn", "Cd", "Te", "Te", "Te", "Te", "Cu", "Cu", "Cu", "Cu", "Cu", "Cu", "Cu", "Cu", "Cu", "Cu", "Cu", "Cu", "Cu", "Cu", "Cu", "Cu", "Cu", "Cu", "Cu", "Cu", "Cu", "Cu", "Cu", "Cu", "Cu", "Cu", "Cu", "Cu", "Cu", "Cu", "Cu", "Cu", "Cu", "Cu", "Cu", "Cu", "Cu", "Cu", "Cu", "Cu", "Cu", "Cu", "Cu", "Cu", "Cu", "Cu", "Cu", "Cu", "Cu", "Cu", "Cu", "Cu", "Cu", "Cu", "Cu", "Cu", "Cu", "Cu", "Cu"], "cartesian_positions_angstrom": [[2.732, 4.76, -17.096], [-7.27, 8.686, -17.093], [2.2, 2.253, -17.085], [-1.266, 2.78, -17.044], [-3.272, 10.666, -17.043], [-0.275, 7.717, -16.964], [-4.259, 5.732, -16.963], [-0.751, 5.253, -16.964], [-3.782, 8.193, -16.965], [0.245, 1.323, -15.866], [-4.784, 12.123, -15.867], [0.815, 3.754, -15.779], [-5.352, 9.691, -15.778], [1.257, 6.242, -15.74], [-5.796, 7.203, -15.739], [-2.72, 4.261, -15.722], [-1.816, 9.187, -15.72], [-2.266, 6.724, -15.636], [2.939, 4.771, -14.588], [-7.482, 8.677, -14.583], [-1.154, 2.777, -14.525], [-3.387, 10.669, -14.52], [-4.317, 5.708, -14.436], [-0.213, 7.736, -14.43], [-0.589, 5.236, -14.394], [-3.948, 8.209, -14.392], [2.2, 2.257, -14.412], [-2.541, 4.406, -12.839], [-1.984, 9.013, -12.84], [-5.962, 8.989, -12.654], [1.443, 4.409, -12.649], [-2.229, 6.705, -11.089], [2.212, 6.629, -11.026], [-6.672, 6.775, -11.008], [-6.686, 11.178, -10.993], [-0.024, 2.201, -9.311], [-4.437, 11.204, -9.298], [-4.426, 6.697, -9.294], [-0.032, 6.707, -9.298], [0.002, 8.935, -7.821], [-4.459, 8.939, -7.832], [0.001, 0.005, -7.805], [-0.007, 4.462, -7.836], [-2.234, 8.936, -6.376], [-6.702, 8.936, -6.376], [2.234, 4.468, -6.376], [-2.234, 4.468, -6.376], [-2.234, 6.702, -4.653], [-6.702, 6.702, -4.653], [2.234, 2.234, -4.653], [2.234, 6.702, -4.653], [0.0, 6.702, -2.929], [-4.468, 6.702, -2.929], [-4.468, 11.169, -2.929], [0.0, 2.234, -2.929], [0.0, 8.936, -1.464], [-4.468, 8.936, -1.464], [0.0, 0.0, -1.464], [0.0, 4.468, -1.464], [-2.234, 8.936, 0.0], [-6.702, 8.936, 0.0], [2.234, 4.468, 0.0], [-2.234, 4.468, 0.0], [-2.234, 6.702, 1.724], [-6.702, 6.702, 1.724], [2.234, 2.234, 1.724], [2.234, 6.702, 1.724], [0.0, 6.702, 3.447], [-4.468, 6.702, 3.447], [-4.468, 11.169, 3.447], [0.0, 2.234, 3.447], [0.0, 8.936, 4.912], [-4.468, 8.936, 4.912], [0.0, 0.0, 4.912], [0.0, 4.468, 4.912], [-2.234, 8.936, 6.376], [-6.702, 8.936, 6.376], [2.234, 4.468, 6.376], [-2.234, 4.468, 6.376], [-2.153, 6.684, 8.075], [-6.679, 6.709, 8.043], [2.048, 2.227, 8.126], [2.354, 6.685, 8.143], [-4.482, 11.165, 9.682], [-4.428, 6.78, 9.741], [-0.034, 2.389, 10.004], [0.029, 6.786, 9.867], [0.0, 0.018, 11.044], [-4.5, 4.602, 11.145], [-4.26, 9.001, 11.153], [0.015, 5.42, 12.378], [-6.586, 8.839, 12.526], [-2.226, 9.013, 12.826], [2.556, 4.053, 12.93], [-2.714, 4.457, 13.095], [2.011, 6.445, 13.993], [-4.502, 9.827, 13.99], [1.057, 1.643, 14.0], [-1.577, 6.763, 14.038], [-3.969, 12.326, 14.033], [-2.464, 10.775, 15.178], [0.427, 7.862, 15.232], [-6.443, 8.854, 15.232], [-3.556, 5.836, 15.251], [-5.92, 11.43, 15.246], [3.531, 4.991, 15.262], [0.05, 5.416, 15.269], [-0.49, 2.972, 15.312], [-3.022, 8.314, 15.309], [-5.003, 7.356, 16.507], [1.026, 1.459, 16.518], [-4.496, 9.865, 16.512], [1.511, 3.931, 16.548], [-3.928, 12.344, 16.53], [-1.498, 6.873, 16.544], [-1.991, 4.417, 16.548], [1.998, 6.414, 16.559], [-1.017, 9.349, 16.559], [-3.508, 5.897, 17.788], [-3.023, 8.371, 17.812], [-6.45, 8.879, 17.801], [-2.494, 10.847, 17.799], [-5.941, 11.37, 17.814], [-0.479, 2.926, 17.834], [3.511, 4.905, 17.808], [0.014, 5.396, 17.816], [0.487, 7.882, 17.813], [-4.998, 7.385, 19.102], [-4.483, 9.874, 19.106], [1.012, 1.428, 19.105], [-3.959, 12.347, 19.112], [1.518, 3.91, 19.111], [-1.99, 4.41, 19.076], [2.007, 6.387, 19.102], [-1.506, 6.889, 19.072], [-1.025, 9.366, 19.114], [-6.459, 8.877, 20.411], [-5.947, 11.358, 20.413], [-0.478, 2.906, 20.383], [3.498, 4.894, 20.409], [0.01, 5.395, 20.353], [-3.497, 5.898, 20.342], [0.494, 7.877, 20.357], [-3.008, 8.385, 20.38], [-2.501, 10.864, 20.411], [1.003, 1.414, 21.704], [1.493, 3.9, 21.666], [-1.991, 4.396, 21.587], [1.989, 6.374, 21.654], [-1.493, 6.897, 21.588], [-4.971, 7.393, 21.665], [-0.998, 9.382, 21.657], [-4.477, 9.881, 21.705], [-3.968, 12.348, 21.725]]}, "structure_relaxed_in_r2scan": {"lattice_angstrom": [[4.468, 4.468, 0.0], [-8.936, 8.936, 0.0], [-1.702, 5.66, 39.965]], "species": ["Cu", "Cu", "Cu", "Cu", "Cu", "Cu", "Cu", "Cu", "Cu", "Cu", "Cu", "Cu", "Cu", "Cu", "Cu", "Cu", "Cu", "Cu", "Cu", "Cu", "Cu", "Cu", "Cu", "Cu", "Cu", "Cu", "Cu", "Te", "Te", "Te", "Te", "Cd", "Cd", "Cd", "Cd", "Te", "Te", "Te", "Te", "Zn", "Zn", "Zn", "Zn", "Te", "Te", "Te", "Te", "Cd", "Cd", "Cd", "Cd", "Te", "Te", "Te", "Te", "Zn", "Zn", "Zn", "Zn", "Te", "Te", "Te", "Te", "Cd", "Cd", "Cd", "Cd", "Te", "Te", "Te", "Te", "Zn", "Zn", "Zn", "Zn", "Te", "Te", "Te", "Te", "Cd", "Cd", "Cd", "Cd", "Te", "Te", "Te", "Te", "Zn", "Zn", "Zn", "Cd", "Te", "Te", "Te", "Te", "Cu", "Cu", "Cu", "Cu", "Cu", "Cu", "Cu", "Cu", "Cu", "Cu", "Cu", "Cu", "Cu", "Cu", "Cu", "Cu", "Cu", "Cu", "Cu", "Cu", "Cu", "Cu", "Cu", "Cu", "Cu", "Cu", "Cu", "Cu", "Cu", "Cu", "Cu", "Cu", "Cu", "Cu", "Cu", "Cu", "Cu", "Cu", "Cu", "Cu", "Cu", "Cu", "Cu", "Cu", "Cu", "Cu", "Cu", "Cu", "Cu", "Cu", "Cu", "Cu", "Cu", "Cu", "Cu", "Cu", "Cu", "Cu", "Cu"], "cartesian_positions_angstrom": [[2.726, 4.737, -17.106], [-7.261, 8.678, -17.098], [2.204, 2.242, -17.087], [-1.259, 2.771, -17.046], [-3.276, 10.649, -17.046], [-0.277, 7.703, -16.966], [-4.261, 5.712, -16.974], [-0.748, 5.235, -16.975], [-3.786, 8.177, -16.966], [0.24, 1.308, -15.858], [-4.764, 12.121, -15.863], [0.8, 3.736, -15.786], [-5.335, 9.69, -15.774], [1.262, 6.231, -15.748], [-5.789, 7.196, -15.755], [-2.718, 4.247, -15.726], [-1.818, 9.18, -15.725], [-2.268, 6.715, -15.659], [2.913, 4.748, -14.598], [-7.442, 8.683, -14.586], [-1.17, 2.763, -14.52], [-3.357, 10.674, -14.52], [-4.315, 5.712, -14.455], [-0.22, 7.721, -14.456], [-0.593, 5.226, -14.413], [-3.937, 8.21, -14.4], [2.2, 2.253, -14.442], [-2.535, 4.483, -12.839], [-1.981, 8.986, -12.842], [-5.959, 8.975, -12.631], [1.446, 4.462, -12.634], [-2.231, 6.725, -11.042], [2.232, 6.681, -11.05], [-6.698, 6.755, -11.024], [-6.702, 11.189, -11.024], [-0.02, 2.214, -9.314], [-4.454, 11.208, -9.305], [-4.449, 6.705, -9.285], [-0.01, 6.716, -9.291], [0.0, 8.941, -7.827], [-4.464, 8.947, -7.844], [-0.0, 0.009, -7.82], [-0.005, 4.469, -7.848], [-2.234, 8.936, -6.376], [-6.702, 8.936, -6.376], [2.234, 4.468, -6.376], [-2.234, 4.468, -6.376], [-2.234, 6.702, -4.653], [-6.702, 6.702, -4.653], [2.234, 2.234, -4.653], [2.234, 6.702, -4.653], [0.0, 6.702, -2.929], [-4.468, 6.702, -2.929], [-4.468, 11.169, -2.929], [0.0, 2.234, -2.929], [0.0, 8.936, -1.464], [-4.468, 8.936, -1.464], [0.0, 0.0, -1.464], [0.0, 4.468, -1.464], [-2.234, 8.936, 0.0], [-6.702, 8.936, 0.0], [2.234, 4.468, 0.0], [-2.234, 4.468, 0.0], [-2.234, 6.702, 1.724], [-6.702, 6.702, 1.724], [2.234, 2.234, 1.724], [2.234, 6.702, 1.724], [0.0, 6.702, 3.447], [-4.468, 6.702, 3.447], [-4.468, 11.169, 3.447], [0.0, 2.234, 3.447], [0.0, 8.936, 4.912], [-4.468, 8.936, 4.912], [0.0, 0.0, 4.912], [0.0, 4.468, 4.912], [-2.234, 8.936, 6.376], [-6.702, 8.936, 6.376], [2.234, 4.468, 6.376], [-2.234, 4.468, 6.376], [-2.17, 6.687, 8.081], [-6.689, 6.708, 8.052], [2.053, 2.223, 8.129], [2.348, 6.688, 8.144], [-4.485, 11.156, 9.691], [-4.437, 6.781, 9.747], [-0.034, 2.383, 9.987], [0.026, 6.781, 9.843], [-0.009, 0.017, 11.049], [-4.482, 4.59, 11.151], [-4.26, 8.997, 11.182], [0.026, 5.505, 12.42], [-6.602, 8.819, 12.536], [-2.227, 8.995, 12.839], [2.559, 4.027, 12.938], [-2.717, 4.444, 13.12], [2.004, 6.427, 14.022], [-4.508, 9.81, 13.986], [1.063, 1.635, 14.02], [-1.6, 6.758, 14.05], [-3.983, 12.323, 14.037], [-2.466, 10.778, 15.203], [0.407, 7.849, 15.241], [-6.445, 8.845, 15.24], [-3.575, 5.828, 15.263], [-5.92, 11.41, 15.268], [3.532, 4.98, 15.274], [0.037, 5.403, 15.283], [-0.493, 2.956, 15.328], [-3.025, 8.32, 15.324], [-5.009, 7.358, 16.515], [1.027, 1.447, 16.533], [-4.492, 9.866, 16.524], [1.51, 3.924, 16.539], [-3.941, 12.343, 16.537], [-1.507, 6.866, 16.549], [-2.0, 4.406, 16.533], [1.996, 6.406, 16.564], [-1.021, 9.346, 16.564], [-3.512, 5.89, 17.79], [-3.021, 8.373, 17.826], [-6.454, 8.881, 17.82], [-2.496, 10.846, 17.808], [-5.945, 11.369, 17.827], [-0.478, 2.93, 17.842], [3.504, 4.902, 17.827], [0.007, 5.392, 17.812], [0.485, 7.881, 17.82], [-4.994, 7.387, 19.101], [-4.481, 9.878, 19.108], [1.002, 1.432, 19.114], [-3.96, 12.348, 19.101], [1.512, 3.914, 19.097], [-1.992, 4.414, 19.064], [2.002, 6.388, 19.097], [-1.503, 6.888, 19.067], [-1.023, 9.375, 19.108], [-6.461, 8.881, 20.403], [-5.95, 11.368, 20.405], [-0.488, 2.915, 20.377], [3.492, 4.897, 20.408], [0.012, 5.405, 20.345], [-3.494, 5.906, 20.33], [0.496, 7.886, 20.352], [-2.998, 8.388, 20.372], [-2.501, 10.875, 20.404], [1.0, 1.427, 21.69], [1.487, 3.91, 21.642], [-1.987, 4.413, 21.573], [1.99, 6.386, 21.649], [-1.491, 6.907, 21.582], [-4.967, 7.408, 21.653], [-0.996, 9.396, 21.64], [-4.476, 9.889, 21.686], [-3.972, 12.363, 21.704]]}}], "notes_on_the_results": {"notes": ["in cells 1, 2, 3 and 4 the two interfaces together are rich in the semiconductor's anions, as the search could choose among a face's endings and add atoms; a real contact with fewer to draw on could have another barrier", "the search could add or remove atoms at the chemical potentials given, as if from a reservoir, and the interface energy includes what that gained; had the two crystals been their only source, with pure elements left over or the alloy's proportions shifted, the same cells would give 1.33 J/m², or less if those elements reacted in turn", "along (001) this ordered alloy is a stack of pure planes, and the search tried only three of each face's four endings, so which parent compound's layer meets the contact, and a surplus of up to a plane, may come from that limit or from only a slight preference"]}, "run_times": ["structure search with the learned potential PET-MAD, 5 runs (151 to 213 atoms): 523 to 998 s each on 16 vCPUs (AMD EPYC, Intel Xeon).", "r²SCAN relaxation in our DFT code (213 atoms): 619 s on 60 vCPUs (AMD EPYC).", "r²SCAN single point in our DFT code (213 atoms): 3,391 s on 60 vCPUs (AMD EPYC).", "r²SCAN relaxation in our DFT code, 3 runs (154 to 173 atoms): 236 to 348 s each on 16 vCPUs (AMD EPYC, Intel Xeon).", "r²SCAN single point in our DFT code, 2 runs (160 to 173 atoms): 365 to 729 s each on 60 vCPUs (AMD EPYC).", "r²SCAN single point in our DFT code (154 atoms): 235 s on 16 vCPUs (AMD EPYC)."]}